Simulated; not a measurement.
{"formula": "Y6AuSb2", "space_group": "P-62m", "property": "orbital make-up of the electronic states", "method": {"name": "r²SCAN+rVV10, with Löwdin's projections of the states", "program": "our DFT code", "known_error": "In our tests on 61 crystals, our DFT code and VASP agreed within 0.05 eV on a centre and 1 point on a share nine times in ten, but another choice of orbitals often changes a share by 10 to 60% of itself, and typically moves a centre by 0.1 eV, or by 0.3 for an early metal's d and 0.7 for a metal's p."}, "notes": ["Our DFT code projects the states on free atoms' orbitals, made orthogonal by Löwdin's method, and our own script averages over energy, so counts and shares are approximate.", "A shell's centre is the mean energy of the middle 80% of its filled states, over all its element's atoms, and its marks are the means around their 10% and 90% points. Its count includes its share of the bonds, so a formally empty shell has one too.", "Energies are from the Fermi level, and states are counted down to −12 eV, or −17 for Y 4d, Sb 5s and Sb 5p. A shell may have gaps between its marks, so its centre is a mean and needn't be a level. Weight in a distant band can pull a mark far out, and the centre too.", "Densities of states are of both spins, and are converged to about 5%, except beside narrow peaks and in dips. Those at the Fermi level are averaged over about 0.1 eV, so beside a steep edge they take in its tail.", "The rest of the states lies in shells that aren't named, such as most elements' outer s, or in no orbital, as between the atoms. Most metals' empty p shells aren't projected on, so their neighbours' counts and shares take in part of that weight.", "The d shell of Y is wide enough to take in part of the neighbours' states, so its weight in the filled states and at the Fermi level can be too high.", "These states are calculated without spin–orbit coupling, which would split Au 5d and Sb 5p.", "The remaining notes are on the crystal's structure and ground state.", "r²SCAN+rVV10 can give a metal moments that are too large, or that the real one lacks, and can choose the wrong order."], "values": {"filled_shells": {"Y 4d": {"electrons_per_atom": 2.1, "centre_eV": -1.9, "lower_mark_eV": -5.5, "upper_mark_eV": -0.3}, "Au 5d": {"electrons_per_atom": 9.4, "centre_eV": -5.25, "lower_mark_eV": -5.5, "upper_mark_eV": -5.0}, "Sb 5s": {"electrons_per_atom": 1.5, "centre_eV": -9.98, "lower_mark_eV": -10.3, "upper_mark_eV": -8.8}, "Sb 5p": {"electrons_per_atom": 3.8, "centre_eV": -3.26, "lower_mark_eV": -4.3, "upper_mark_eV": -1.7}}, "states_at_the_fermi_level_per_eV_per_atom": 0.6, "mean_states_per_eV_per_atom_in_ranges_from_the_fermi_level": {"−1.5 to 0 eV": 0.69, "−0.3 to 0 eV": 0.5, "0 to 0.3 eV": 0.9, "0 to 1.5 eV": 0.86}, "shares_at_the_fermi_level_percent": {"Y 4d": 84, "Sb 5p": 3, "Au 5d": 2, "the rest": 11}, "states_at_the_fermi_level_per_eV_per_atom_of_its_element": {"Y 4d": 0.75, "Au 5d": 0.083, "Sb 5s": 0.013, "Sb 5p": 0.093}}, "structure": {"cell": {"a": 8.287, "c": 4.194}, "sites": [["Y", "3f", 0.4066, 0, 0], ["Y", "3g", 0.7531, 0, 0.5], ["Au", "1a", 0, 0, 0], ["Sb", "2d", "1/3", "2/3", 0.5]], "relaxed_in": "r²SCAN+rVV10", "starting_structure": "a calculated one from the Alexandria database"}, "ground_state": {"method": "r²SCAN+rVV10", "program": "our DFT code", "energy_above_hull_meV_per_atom": 7, "magnetic_order": "ferromagnetic"}, "notes_on_the_results": {"notes": ["Within 1.5 eV of the Fermi level the density of states, per eV and atom and averaged over about 0.1 eV, is highest (1.19) at +0.55 eV. Within 1.5 eV of the Fermi level it is lowest (0.47) at −0.50 eV."]}, "run_times": {"this_property": ["Our DFT code, r²SCAN+rVV10 single point with density of states (9 atoms, 225 k-points, 1,296-point k-mesh for the density of states, spin-polarised): 65 s on 16 vCPUs (AMD EPYC)."]}}